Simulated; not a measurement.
{"material": "amorphous Si₁O₁.₇₁N₀.₁₉ on GaSb", "family": "amorphous insulators on silicon, germanium and other cubic channels", "design": {"channel": "GaSb", "host": "Si", "guest": null, "share": 0.4, "nitrogen": 0.1}, "what": "one periodic stack of amorphous Si₁O₁.₇₁N₀.₁₉ and GaSb(001), with two interfaces", "formula": "Ga48N12O116Sb40Si61", "method": "A stack is periodic, with two abrupt interfaces on GaSb(001), and has no native oxide, interlayer, hydrogen or fixed charge. Both of the channel's faces end in Ga. The insulator has just enough extra anions to take the electrons of the faces' cut bonds. The insulator was melted and quenched between the faces by the learned potential PET-MAD, with every mass set to 25 u, under restraints that keep the channel whole, its back bonds free of anions, the anions apart and the film unpolarised. Then r²SCAN relaxed it for up to about eight steps at one k-point, with the channel's inner planes held, and lined up the two sides by the potentials at their atoms. The insulator's edges are medians over 6 cells of the glass alone, which PET-MAD quenched and r²SCAN relaxed. They are from PBE0 with 1/ε∞ of exact exchange, in one snapshot of PET-MAD's zero-point and 300 K vibrations. The channel's edges are HSE06's at r²SCAN's lattice, with the valence edge raised as spin–orbit coupling raises r²SCAN's. The code is our DFT code, but for the channel's lattice and spin–orbit shift and the glass's ε∞, which are VASP's.", "check_against_measurements": {"summary": "This method failed its check, against internal photoemission from one group on 12 channels and photoemission from seven groups on silicon. Between channels, a change in the insulator's conduction edge over the channel's valence edge was 0.68 eV off (root mean square), where 0.5 was allowed and predicting no change gives 0.70. A change of insulator was 0.69 eV off for electrons, against 0.64, and 0.87 for holes, against 0.92. Without silica, both were about twice as far off as predicting no change. Against internal photoemission, the conduction edges of insulators other than silica lay 0.5 eV too low on silicon, on average, and 0.5 eV too high on germanium. Barriers for holes were 0.7 eV too high on average, and Al₂O₃'s and HfO₂'s on silicon 0.9 to 2.3 eV too high. Nine of the alloy channels weren't compared, SiGe among them. The channel's gap, which the barrier for electrons subtracts, is unchecked, as are the density, the permittivity and the bonds.", "properties": {}}, "caveats": ["The potential feels no long-range field, and it sets where the ions near the interface end up, and so the interface's dipole. Melting eight pairs again in r²SCAN moved their mean barriers by up to 0.7 eV, and the standard errors leave that out.", "A stack has a gap if r²SCAN gives it over 0.3 eV at its one k-point. The others are averaged in, and the mean is unsound if they are the majority.", "By our own rule, a cell is partly crystallised if its cations' strongest Bragg peak is over half a perfect crystal's. Glassy ones have 0.15 to 0.4 of it, and some lie between.", "The hybrid's gaps of these glasses can miss those of real films by about 2 eV either way. Silica's is 9.9 eV against a measured 8.9 (Afanas'ev and Stesmans, 2000)."], "this_stack": {"electron_barrier_ev": 4.369, "hole_barrier_ev": 3.661, "r2scan_gap_at_one_k_point_ev": 0.086}, "mean_of_all_stacks": {"electron_barrier_ev": 3.683, "hole_barrier_ev": 4.347, "percent_with_a_gap": 80.0}, "partly_crystallised": false, "strongest_bragg_peak_of_the_cations": 0.142, "mean_atom_of_the_channel_faces": {"bonds_to_insulator_anions": 1.875, "bonds_to_insulator_cations": 0.062, "bonds_along_the_face": 0.125, "share_with_under_four_bonds": 0.188}, "largest_force_left_ev_angstrom": 0.138, "quench_ps": 13.8, "structure_from_learned_potential": {"lattice_angstrom": [[12.272, 0.0, 0.0], [0.0, 12.272, 0.0], [0.0, 0.0, 35.659]], "sites_fractional": [["Ga", 0.0587, 0.012, 0.4266], ["Ga", 0.24, 0.2508, 0.4387], ["Ga", 0.9618, 0.4577, 0.4216], ["Ga", 0.2931, 0.7795, 0.4199], ["Ga", 0.4827, 0.9559, 0.4365], ["Ga", 0.7536, 0.259, 0.4172], ["Ga", 0.531, 0.5312, 0.4279], ["Ga", 0.7531, 0.6939, 0.4348], ["Sb", 0.1287, 0.3674, 0.3869], ["Sb", 0.3751, 0.1193, 0.3945], ["Sb", 0.1265, 0.858, 0.383], ["Sb", 0.3831, 0.6226, 0.3833], ["Sb", 0.6087, 0.3737, 0.3817], ["Sb", 0.8938, 0.1197, 0.389], ["Sb", 0.6317, 0.8555, 0.3943], ["Sb", 0.8743, 0.614, 0.3826], ["Ga", 0.0046, 0.2494, 0.3429], ["Ga", 0.2536, 0.0042, 0.3457], ["Ga", 0.9942, 0.7445, 0.3414], ["Ga", 0.2466, 0.4981, 0.3437], ["Ga", 0.4842, 0.2383, 0.3443], ["Ga", 0.7492, 0.9928, 0.3483], ["Ga", 0.5073, 0.756, 0.3435], ["Ga", 0.7422, 0.495, 0.3419], ["Sb", 0.125, 0.125, 0.3011], ["Sb", 0.375, 0.375, 0.3011], ["Sb", 0.125, 0.625, 0.3011], ["Sb", 0.375, 0.875, 0.3011], ["Sb", 0.625, 0.125, 0.3011], ["Sb", 0.875, 0.375, 0.3011], ["Sb", 0.625, 0.625, 0.3011], ["Sb", 0.875, 0.875, 0.3011], ["Ga", 0.0, 0.0, 0.2581], ["Ga", 0.25, 0.25, 0.2581], ["Ga", 0.0, 0.5, 0.2581], ["Ga", 0.25, 0.75, 0.2581], ["Ga", 0.5, 0.0, 0.2581], ["Ga", 0.75, 0.25, 0.2581], ["Ga", 0.5, 0.5, 0.2581], ["Ga", 0.75, 0.75, 0.2581], ["Sb", 0.125, 0.375, 0.2151], ["Sb", 0.375, 0.125, 0.2151], ["Sb", 0.125, 0.875, 0.2151], ["Sb", 0.375, 0.625, 0.2151], ["Sb", 0.625, 0.375, 0.2151], ["Sb", 0.875, 0.125, 0.2151], ["Sb", 0.625, 0.875, 0.2151], ["Sb", 0.875, 0.625, 0.2151], ["Ga", 0.0, 0.25, 0.1721], ["Ga", 0.25, 0.0, 0.1721], ["Ga", 0.0, 0.75, 0.1721], ["Ga", 0.25, 0.5, 0.1721], ["Ga", 0.5, 0.25, 0.1721], ["Ga", 0.75, 0.0, 0.1721], ["Ga", 0.5, 0.75, 0.1721], ["Ga", 0.75, 0.5, 0.1721], ["Sb", 0.125, 0.125, 0.1291], ["Sb", 0.375, 0.375, 0.1291], ["Sb", 0.125, 0.625, 0.1291], ["Sb", 0.375, 0.875, 0.1291], ["Sb", 0.625, 0.125, 0.1291], ["Sb", 0.875, 0.375, 0.1291], ["Sb", 0.625, 0.625, 0.1291], ["Sb", 0.875, 0.875, 0.1291], ["Ga", 0.9936, 0.0064, 0.0837], ["Ga", 0.2559, 0.2431, 0.0835], ["Ga", 0.9937, 0.4975, 0.0847], ["Ga", 0.2472, 0.7589, 0.0846], ["Ga", 0.5027, 0.9961, 0.0842], ["Ga", 0.7464, 0.2556, 0.0856], ["Ga", 0.4932, 0.5011, 0.0855], ["Ga", 0.7511, 0.7507, 0.0876], ["Sb", 0.119, 0.3663, 0.0421], ["Sb", 0.3928, 0.1275, 0.0397], ["Sb", 0.1197, 0.8839, 0.0399], ["Sb", 0.3856, 0.6411, 0.045], ["Sb", 0.6183, 0.3779, 0.0402], ["Sb", 0.8782, 0.1477, 0.0424], ["Sb", 0.6304, 0.865, 0.0412], ["Sb", 0.8762, 0.6373, 0.0442], ["Ga", 0.0006, 0.2835, 0.9828], ["Ga", 0.2531, 0.0146, 0.9959], ["Ga", 0.0807, 0.6739, 0.0078], ["Ga", 0.2322, 0.5274, 0.0117], ["Ga", 0.5649, 0.2139, 0.987], ["Ga", 0.757, 0.0093, 0.0042], ["Ga", 0.5189, 0.7642, 0.9835], ["Ga", 0.7174, 0.542, 0.0036], ["O", 0.1804, 0.8114, 0.5833], ["O", 0.8962, 0.9139, 0.5963], ["Si", 0.6169, 0.7451, 0.877], ["O", 0.6853, 0.6696, 0.8487], ["Si", 0.1327, 0.5017, 0.5545], ["O", 0.8962, 0.2114, 0.7684], ["O", 0.5923, 0.5256, 0.5266], ["O", 0.8145, 0.4943, 0.9697], ["O", 0.8049, 0.0287, 0.7734], ["O", 0.2271, 0.8817, 0.514], ["O", 0.1973, 0.7451, 0.8411], ["Si", 0.5907, 0.8114, 0.6319], ["O", 0.6101, 0.0237, 0.9025], ["O", 0.4341, 0.7022, 0.8305], ["Si", 0.7506, 0.9234, 0.7939], ["O", 0.5461, 0.9397, 0.6221], ["Si", 0.1794, 0.9126, 0.5552], ["Si", 0.068, 0.688, 0.9236], ["O", 0.6428, 0.2742, 0.9489], ["O", 0.0195, 0.2482, 0.6552], ["O", 0.4414, 0.6447, 0.5439], ["Si", 0.5702, 0.2636, 0.757], ["O", 0.5018, 0.0447, 0.5552], ["Si", 0.1576, 0.4956, 0.6308], ["Si", 0.2157, 0.1564, 0.5658], ["Si", 0.4748, 0.5154, 0.5491], ["O", 0.2725, 0.1142, 0.8201], ["O", 0.707, 0.1586, 0.5223], ["Si", 0.965, 0.0071, 0.5749], ["O", 0.0084, 0.086, 0.6071], ["Si", 0.0879, 0.278, 0.5093], ["O", 0.1505, 0.6279, 0.6272], ["O", 0.6917, 0.2138, 0.7478], ["Si", 0.5266, 0.8701, 0.7513], ["O", 0.3392, 0.901, 0.8449], ["O", 0.4816, 0.1545, 0.8399], ["O", 0.9761, 0.1638, 0.9556], ["O", 0.3127, 0.2302, 0.5474], ["N", 0.2114, 0.2739, 0.6932], ["O", 0.4838, 0.1655, 0.7491], ["Si", 0.9582, 0.8061, 0.8116], ["Si", 0.1226, 0.6346, 0.8425], ["Si", 0.6538, 0.932, 0.873], ["Si", 0.6947, 0.5712, 0.8187], ["Si", 0.0248, 0.2212, 0.7594], ["Si", 0.6151, 0.6853, 0.7069], ["O", 0.5114, 0.1965, 0.5017], ["O", 0.4115, 0.4875, 0.8391], ["O", 0.3418, 0.7072, 0.6091], ["O", 0.1682, 0.7206, 0.9525], ["Si", 0.45, 0.5844, 0.8113], ["O", 0.112, 0.2438, 0.467], ["O", 0.1458, 0.0781, 0.6664], ["O", 0.9619, 0.8874, 0.8463], ["O", 0.9702, 0.3335, 0.5136], ["Si", 0.2157, 0.2276, 0.8063], ["Si", 0.7774, 0.1571, 0.7771], ["Si", 0.3126, 0.3342, 0.5188], ["O", 0.8161, 0.7651, 0.4744], ["O", 0.0931, 0.124, 0.7363], ["O", 0.2822, 0.4542, 0.6313], ["O", 0.7421, 0.9452, 0.5042], ["Si", 0.5827, 0.62, 0.4941], ["O", 0.1055, 0.4376, 0.5935], ["O", 0.2467, 0.1317, 0.9625], ["N", 0.5694, 0.7427, 0.6689], ["O", 0.7922, 0.1414, 0.9153], ["O", 0.662, 0.5061, 0.9107], ["O", 0.4422, 0.3089, 0.6233], ["Si", 0.9205, 0.5037, 0.9443], ["Si", 0.0465, 0.6958, 0.7691], ["O", 0.7741, 0.5954, 0.7841], ["Si", 0.5989, 0.2194, 0.8344], ["O", 0.6084, 0.3295, 0.6667], ["Si", 0.565, 0.5695, 0.9312], ["O", 0.439, 0.8755, 0.7849], ["O", 0.369, 0.3001, 0.9391], ["N", 0.6735, 0.5655, 0.4576], ["N", 0.2865, 0.3031, 0.8391], ["O", 0.5496, 0.7477, 0.5939], ["O", 0.5653, 0.3029, 0.8006], ["O", 0.4011, 0.4204, 0.5318], ["O", 0.179, 0.3826, 0.5244], ["Si", 0.4416, 0.0871, 0.7154], ["Si", 0.2897, 0.7854, 0.9478], ["N", 0.3469, 0.8879, 0.4491], ["Si", 0.2439, 0.8417, 0.8674], ["O", 0.0991, 0.6153, 0.8873], ["Si", 0.7771, 0.8706, 0.5876], ["Si", 0.8167, 0.6975, 0.7589], ["Si", 0.3436, 0.1701, 0.9357], ["O", 0.659, 0.3514, 0.4877], ["O", 0.0056, 0.798, 0.9116], ["O", 0.5364, 0.7426, 0.7397], ["O", 0.5285, 0.8898, 0.9538], ["N", 0.8304, 0.8081, 0.7905], ["O", 0.7762, 0.7941, 0.551], ["O", 0.963, 0.0132, 0.9044], ["O", 0.4728, 0.6036, 0.4693], ["Si", 0.7588, 0.0445, 0.5332], ["O", 0.6314, 0.0697, 0.9785], ["N", 0.0102, 0.6701, 0.8163], ["O", 0.0902, 0.4505, 0.6669], ["O", 0.241, 0.46, 0.7443], ["O", 0.9402, 0.6659, 0.7439], ["N", 0.2003, 0.5257, 0.8228], ["O", 0.2397, 0.0262, 0.5688], ["Si", 0.4722, 0.071, 0.5111], ["O", 0.9972, 0.4001, 0.9514], ["O", 0.3274, 0.1397, 0.8921], ["N", 0.4725, 0.5216, 0.597], ["O", 0.54, 0.37, 0.733], ["Si", 0.442, 0.835, 0.8278], ["O", 0.6046, 0.6228, 0.9724], ["O", 0.1849, 0.2005, 0.607], ["O", 0.3849, 0.7152, 0.9671], ["Si", 0.2694, 0.9601, 0.4804], ["O", 0.0427, 0.8287, 0.7758], ["O", 0.2826, 0.9063, 0.9632], ["Si", 0.4118, 0.4385, 0.6304], ["O", 0.8789, 0.5298, 0.9012], ["O", 0.4609, 0.4917, 0.935], ["O", 0.7439, 0.4712, 0.8434], ["O", 0.5378, 0.9942, 0.4824], ["O", 0.8216, 0.4863, 0.5069], ["O", 0.7136, 0.1699, 0.8175], ["O", 0.7389, 0.715, 0.7232], ["O", 0.5743, 0.5553, 0.801], ["O", 0.0066, 0.5007, 0.4669], ["O", 0.054, 0.9494, 0.5491], ["Si", 0.6367, 0.2203, 0.4894], ["O", 0.6235, 0.7446, 0.5022], ["O", 0.5416, 0.6762, 0.9055], ["O", 0.3087, 0.0784, 0.7151], ["N", 0.2185, 0.601, 0.5552], ["Si", 0.3541, 0.1767, 0.8499], ["Si", 0.5616, 0.4337, 0.694], ["Si", 0.9515, 0.4649, 0.5059], ["Si", 0.5733, 0.0363, 0.5937], ["Si", 0.0808, 0.3294, 0.6847], ["O", 0.344, 0.0566, 0.4996], ["Si", 0.2912, 0.4402, 0.8494], ["O", 0.4807, 0.1489, 0.6765], ["O", 0.1656, 0.0225, 0.4608], ["O", 0.8194, 0.389, 0.4408], ["N", 0.5526, 0.8523, 0.8549], ["Si", 0.2016, 0.3396, 0.736], ["O", 0.0129, 0.5301, 0.5379], ["O", 0.4604, 0.1089, 0.9477], ["O", 0.7015, 0.9927, 0.5741], ["O", 0.2806, 0.4527, 0.8945], ["O", 0.5874, 0.1533, 0.6142], ["O", 0.7054, 0.8284, 0.8969], ["O", 0.6204, 0.5482, 0.7044], ["O", 0.2617, 0.2601, 0.7651], ["O", 0.3008, 0.7837, 0.9029], ["Si", 0.5313, 0.2354, 0.6465], ["O", 0.3697, 0.5872, 0.7753], ["Si", 0.2427, 0.5542, 0.7761], ["O", 0.7973, 0.3435, 0.9014], ["Si", 0.5567, 0.0129, 0.9446], ["Si", 0.4508, 0.6635, 0.5901], ["O", 0.9944, 0.6167, 0.9531], ["O", 0.1105, 0.1796, 0.5382], ["O", 0.3252, 0.3119, 0.4749], ["O", 0.0844, 0.2301, 0.8011], ["O", 0.6277, 0.2516, 0.8767], ["Si", 0.3427, 0.4308, 0.9341], ["O", 0.7305, 0.9628, 0.8377], ["O", 0.4515, 0.4692, 0.6722], ["O", 0.8822, 0.0668, 0.5456], ["Si", 0.7396, 0.8107, 0.5073], ["Si", 0.8934, 0.0787, 0.9361], ["O", 0.2642, 0.4733, 0.9662], ["Si", 0.2194, 0.6845, 0.5918], ["O", 0.6752, 0.1737, 0.4495], ["O", 0.8441, 0.9867, 0.9639], ["Si", 0.7409, 0.4476, 0.4739], ["Si", 0.0898, 0.1524, 0.6343], ["N", 0.0553, 0.3367, 0.7333], ["O", 0.4912, 0.9643, 0.7206], ["O", 0.1626, 0.646, 0.7582], ["Si", 0.1934, 0.1349, 0.7049], ["O", 0.1487, 0.9257, 0.8797], ["Si", 0.7132, 0.247, 0.9119], ["Si", 0.7692, 0.4654, 0.8882], ["O", 0.7228, 0.8278, 0.6241], ["O", 0.6409, 0.9049, 0.7704], ["Si", 0.0192, 0.9087, 0.8867]]}, "structure_after_r2scan": {"lattice_angstrom": [[12.272, 0.0, 0.0], [0.0, 12.272, 0.0], [0.0, 0.0, 35.659]], "sites_fractional": [["Ga", 0.0587, 0.0124, 0.4285], ["Ga", 0.2483, 0.2565, 0.4398], ["Ga", 0.9657, 0.463, 0.4221], ["Ga", 0.2935, 0.7815, 0.4213], ["Ga", 0.4848, 0.9562, 0.4385], ["Ga", 0.7583, 0.2615, 0.4182], ["Ga", 0.5347, 0.5353, 0.4291], ["Ga", 0.7561, 0.7002, 0.4354], ["Sb", 0.1307, 0.3682, 0.3878], ["Sb", 0.3778, 0.1204, 0.396], ["Sb", 0.1266, 0.8602, 0.3841], ["Sb", 0.3844, 0.6238, 0.3847], ["Sb", 0.6115, 0.3747, 0.3831], ["Sb", 0.8966, 0.1215, 0.3902], ["Sb", 0.6307, 0.8558, 0.3951], ["Sb", 0.875, 0.6165, 0.3829], ["Ga", 0.0061, 0.2502, 0.3432], ["Ga", 0.2548, 0.006, 0.3463], ["Ga", 0.9955, 0.7458, 0.3416], ["Ga", 0.2476, 0.4995, 0.3441], ["Ga", 0.4856, 0.2395, 0.3447], ["Ga", 0.7504, 0.9934, 0.3489], ["Ga", 0.5071, 0.756, 0.3438], ["Ga", 0.743, 0.4964, 0.3422], ["Sb", 0.125, 0.125, 0.3011], ["Sb", 0.375, 0.375, 0.3011], ["Sb", 0.125, 0.625, 0.3011], ["Sb", 0.375, 0.875, 0.3011], ["Sb", 0.625, 0.125, 0.3011], ["Sb", 0.875, 0.375, 0.3011], ["Sb", 0.625, 0.625, 0.3011], ["Sb", 0.875, 0.875, 0.3011], ["Ga", 0.0, 0.0, 0.2581], ["Ga", 0.25, 0.25, 0.2581], ["Ga", 0.0, 0.5, 0.2581], ["Ga", 0.25, 0.75, 0.2581], ["Ga", 0.5, 0.0, 0.2581], ["Ga", 0.75, 0.25, 0.2581], ["Ga", 0.5, 0.5, 0.2581], ["Ga", 0.75, 0.75, 0.2581], ["Sb", 0.125, 0.375, 0.2151], ["Sb", 0.375, 0.125, 0.2151], ["Sb", 0.125, 0.875, 0.2151], ["Sb", 0.375, 0.625, 0.2151], ["Sb", 0.625, 0.375, 0.2151], ["Sb", 0.875, 0.125, 0.2151], ["Sb", 0.625, 0.875, 0.2151], ["Sb", 0.875, 0.625, 0.2151], ["Ga", 0.0, 0.25, 0.1721], ["Ga", 0.25, 0.0, 0.1721], ["Ga", 0.0, 0.75, 0.1721], ["Ga", 0.25, 0.5, 0.1721], ["Ga", 0.5, 0.25, 0.1721], ["Ga", 0.75, 0.0, 0.1721], ["Ga", 0.5, 0.75, 0.1721], ["Ga", 0.75, 0.5, 0.1721], ["Sb", 0.125, 0.125, 0.1291], ["Sb", 0.375, 0.375, 0.1291], ["Sb", 0.125, 0.625, 0.1291], ["Sb", 0.375, 0.875, 0.1291], ["Sb", 0.625, 0.125, 0.1291], ["Sb", 0.875, 0.375, 0.1291], ["Sb", 0.625, 0.625, 0.1291], ["Sb", 0.875, 0.875, 0.1291], ["Ga", 0.9955, 0.0025, 0.0847], ["Ga", 0.2583, 0.2408, 0.0837], ["Ga", 0.9928, 0.4981, 0.0852], ["Ga", 0.2426, 0.7663, 0.085], ["Ga", 0.5029, 0.9966, 0.0842], ["Ga", 0.7463, 0.2564, 0.086], ["Ga", 0.5037, 0.4947, 0.0849], ["Ga", 0.7502, 0.752, 0.0882], ["Sb", 0.1144, 0.3612, 0.0422], ["Sb", 0.398, 0.1315, 0.0396], ["Sb", 0.1193, 0.8858, 0.0377], ["Sb", 0.3675, 0.6253, 0.0489], ["Sb", 0.6272, 0.378, 0.0379], ["Sb", 0.8841, 0.1467, 0.0456], ["Sb", 0.6348, 0.868, 0.0413], ["Sb", 0.8777, 0.6394, 0.0452], ["Ga", 0.0225, 0.2991, 0.9779], ["Ga", 0.2607, 0.0215, 0.9965], ["Ga", 0.0715, 0.6757, 0.0102], ["Ga", 0.2173, 0.5293, 0.0104], ["Ga", 0.5748, 0.2165, 0.9867], ["Ga", 0.766, 0.0122, 0.0051], ["Ga", 0.5383, 0.7719, 0.9824], ["Ga", 0.7305, 0.5413, 0.003], ["O", 0.1815, 0.8215, 0.5854], ["O", 0.8992, 0.9252, 0.5969], ["Si", 0.6309, 0.7507, 0.8787], ["O", 0.6987, 0.6717, 0.8516], ["Si", 0.1359, 0.5092, 0.5557], ["O", 0.9112, 0.2165, 0.7702], ["O", 0.594, 0.537, 0.5281], ["O", 0.8375, 0.4884, 0.9729], ["O", 0.8184, 0.0352, 0.7746], ["O", 0.2324, 0.8871, 0.5161], ["O", 0.2134, 0.7486, 0.846], ["Si", 0.5966, 0.823, 0.6331], ["O", 0.6241, 0.0306, 0.9034], ["O", 0.4474, 0.7085, 0.8315], ["Si", 0.7643, 0.9307, 0.7955], ["O", 0.5526, 0.951, 0.6234], ["Si", 0.1825, 0.9211, 0.5565], ["Si", 0.0836, 0.6929, 0.9254], ["O", 0.6607, 0.273, 0.95], ["O", 0.0283, 0.254, 0.657], ["O", 0.4408, 0.6547, 0.5462], ["Si", 0.5854, 0.2725, 0.7577], ["O", 0.5044, 0.0528, 0.5562], ["Si", 0.1625, 0.5038, 0.6322], ["Si", 0.2201, 0.1652, 0.5665], ["Si", 0.4772, 0.5263, 0.5509], ["O", 0.2891, 0.1224, 0.8198], ["O", 0.7092, 0.1685, 0.5239], ["Si", 0.9698, 0.0174, 0.5756], ["O", 0.0165, 0.0928, 0.6083], ["Si", 0.0938, 0.2853, 0.51], ["O", 0.1522, 0.6358, 0.6287], ["O", 0.7063, 0.2205, 0.7489], ["Si", 0.5395, 0.8799, 0.7529], ["O", 0.3549, 0.9059, 0.8476], ["O", 0.4976, 0.1618, 0.8405], ["O", 0.9771, 0.1719, 0.9607], ["O", 0.3167, 0.2379, 0.5472], ["N", 0.2217, 0.2826, 0.6939], ["O", 0.4972, 0.176, 0.7502], ["Si", 0.9727, 0.8148, 0.8144], ["Si", 0.1363, 0.64, 0.8447], ["Si", 0.6678, 0.9378, 0.8742], ["Si", 0.7077, 0.5768, 0.8202], ["Si", 0.0392, 0.2287, 0.7606], ["Si", 0.6282, 0.6952, 0.7088], ["O", 0.5139, 0.2007, 0.5016], ["O", 0.426, 0.4958, 0.8417], ["O", 0.3417, 0.7162, 0.6113], ["O", 0.1866, 0.7179, 0.9536], ["Si", 0.4634, 0.5902, 0.8127], ["O", 0.1216, 0.2488, 0.4683], ["O", 0.1573, 0.0859, 0.667], ["O", 0.9796, 0.8947, 0.8497], ["O", 0.9752, 0.3391, 0.5129], ["Si", 0.2313, 0.2361, 0.8068], ["Si", 0.792, 0.1637, 0.7781], ["Si", 0.3177, 0.3439, 0.5193], ["O", 0.8197, 0.774, 0.4744], ["O", 0.1079, 0.1321, 0.7373], ["O", 0.2878, 0.4651, 0.6343], ["O", 0.7478, 0.9556, 0.5046], ["Si", 0.5876, 0.6278, 0.4945], ["O", 0.1131, 0.4442, 0.5948], ["O", 0.2566, 0.1357, 0.9614], ["N", 0.5829, 0.7578, 0.6716], ["O", 0.8085, 0.1452, 0.9143], ["O", 0.6693, 0.5038, 0.9126], ["O", 0.4474, 0.3186, 0.6253], ["Si", 0.9335, 0.5112, 0.9437], ["Si", 0.0612, 0.7063, 0.7714], ["O", 0.7898, 0.6032, 0.7866], ["Si", 0.6142, 0.2272, 0.8348], ["O", 0.618, 0.3406, 0.6665], ["Si", 0.5749, 0.5726, 0.9324], ["O", 0.4525, 0.885, 0.7868], ["O", 0.3817, 0.3047, 0.9396], ["N", 0.6777, 0.5712, 0.4585], ["N", 0.3018, 0.3102, 0.8402], ["O", 0.5489, 0.7569, 0.5969], ["O", 0.5813, 0.3118, 0.8014], ["O", 0.4045, 0.4299, 0.5338], ["O", 0.1835, 0.3909, 0.5252], ["Si", 0.4544, 0.0974, 0.7165], ["Si", 0.3047, 0.7866, 0.9513], ["N", 0.3479, 0.8905, 0.4502], ["Si", 0.2632, 0.8455, 0.8712], ["O", 0.1087, 0.6182, 0.8893], ["Si", 0.7815, 0.8803, 0.5875], ["Si", 0.8313, 0.7057, 0.7613], ["Si", 0.3552, 0.1751, 0.9354], ["O", 0.6598, 0.3587, 0.4879], ["O", 0.0237, 0.8055, 0.915], ["O", 0.5488, 0.7518, 0.7416], ["O", 0.5372, 0.8954, 0.9528], ["N", 0.8444, 0.8158, 0.7934], ["O", 0.7804, 0.804, 0.5509], ["O", 0.9862, 0.0208, 0.9087], ["O", 0.4777, 0.6125, 0.4697], ["Si", 0.7634, 0.0548, 0.5339], ["O", 0.6393, 0.0715, 0.9802], ["N", 0.0257, 0.6795, 0.8186], ["O", 0.0957, 0.4576, 0.6682], ["O", 0.2479, 0.4708, 0.7446], ["O", 0.955, 0.6757, 0.7462], ["N", 0.2138, 0.5323, 0.8243], ["O", 0.2431, 0.0348, 0.5699], ["Si", 0.4745, 0.0757, 0.5116], ["O", 0.0188, 0.4118, 0.9458], ["O", 0.3429, 0.1441, 0.8919], ["N", 0.4752, 0.5317, 0.599], ["O", 0.5578, 0.3797, 0.7338], ["Si", 0.4564, 0.8411, 0.8292], ["O", 0.6184, 0.6245, 0.9734], ["O", 0.1924, 0.2097, 0.6079], ["O", 0.3995, 0.7203, 0.9739], ["Si", 0.2715, 0.9637, 0.4815], ["O", 0.0566, 0.8389, 0.7787], ["O", 0.2921, 0.9064, 0.9673], ["Si", 0.4171, 0.448, 0.6326], ["O", 0.8821, 0.542, 0.9028], ["O", 0.4678, 0.4999, 0.9378], ["O", 0.7533, 0.4741, 0.8446], ["O", 0.5403, 0.9953, 0.4842], ["O", 0.8246, 0.4898, 0.5076], ["O", 0.7287, 0.177, 0.8185], ["O", 0.7515, 0.7224, 0.726], ["O", 0.5879, 0.5629, 0.8021], ["O", 0.008, 0.5092, 0.4674], ["O", 0.0574, 0.9584, 0.5495], ["Si", 0.6391, 0.2272, 0.4902], ["O", 0.6281, 0.7526, 0.5026], ["O", 0.5558, 0.6823, 0.9078], ["O", 0.3218, 0.089, 0.7161], ["N", 0.2191, 0.6106, 0.5569], ["Si", 0.3696, 0.184, 0.8499], ["Si", 0.5727, 0.4434, 0.6944], ["Si", 0.9548, 0.4704, 0.5063], ["Si", 0.5779, 0.0463, 0.5942], ["Si", 0.0896, 0.3365, 0.6859], ["O", 0.3467, 0.0619, 0.4997], ["Si", 0.3051, 0.447, 0.8508], ["O", 0.4939, 0.1587, 0.6777], ["O", 0.165, 0.0232, 0.4627], ["O", 0.8224, 0.3936, 0.4413], ["N", 0.5673, 0.8572, 0.8564], ["Si", 0.213, 0.3488, 0.7365], ["O", 0.0153, 0.5332, 0.5391], ["O", 0.4719, 0.115, 0.9486], ["O", 0.7051, 0.0021, 0.5745], ["O", 0.2917, 0.4593, 0.8959], ["O", 0.5934, 0.1639, 0.6143], ["O", 0.7189, 0.8347, 0.8987], ["O", 0.6317, 0.5589, 0.7042], ["O", 0.2763, 0.2733, 0.7661], ["O", 0.3241, 0.7896, 0.9067], ["Si", 0.5396, 0.2459, 0.647], ["O", 0.3833, 0.5893, 0.7768], ["Si", 0.2549, 0.5614, 0.7773], ["O", 0.8124, 0.3496, 0.9029], ["Si", 0.5678, 0.0188, 0.9448], ["Si", 0.4504, 0.6729, 0.5922], ["O", 0.0033, 0.6258, 0.9545], ["O", 0.1133, 0.1886, 0.5399], ["O", 0.3317, 0.3248, 0.4753], ["O", 0.1, 0.2372, 0.8021], ["O", 0.6427, 0.2597, 0.8773], ["Si", 0.3516, 0.4349, 0.9356], ["O", 0.7452, 0.9706, 0.8394], ["O", 0.4594, 0.4774, 0.6745], ["O", 0.8863, 0.0782, 0.5467], ["Si", 0.7434, 0.8207, 0.5073], ["Si", 0.9051, 0.0836, 0.9376], ["O", 0.2713, 0.4692, 0.9683], ["Si", 0.2196, 0.6941, 0.5934], ["O", 0.6808, 0.1781, 0.4512], ["O", 0.8535, 0.9914, 0.9647], ["Si", 0.7445, 0.4529, 0.4742], ["Si", 0.0984, 0.1595, 0.6353], ["N", 0.0667, 0.3438, 0.7346], ["O", 0.5048, 0.9749, 0.7225], ["O", 0.178, 0.6581, 0.7609], ["Si", 0.206, 0.1435, 0.7051], ["O", 0.1687, 0.9302, 0.8838], ["Si", 0.7289, 0.2509, 0.9121], ["Si", 0.7779, 0.4696, 0.8892], ["O", 0.7274, 0.8356, 0.6238], ["O", 0.654, 0.9118, 0.7725], ["Si", 0.0385, 0.9155, 0.8897]]}, "definitions": "The barrier for holes is the channel's valence edge less the insulator's, and that for electrons is the insulator's conduction edge less the channel's. By our own rule, the glass's valence edge passes over one filled level for every 20 anions, which in oxides usually puts it 0.2 to 0.7 eV under the highest, and with nitrogen can put it further. Its conduction edge passes over up to as many empty levels that are spread over fewer than ten atoms.", "run_times": ["r²SCAN and HSE06 on the channel's crystal in our DFT code (8 atoms): 64 s on 16 vCPUs (AMD EPYC).", "melt, quench and vibrations of the glass with PET-MAD, 6 runs (119 atoms): 1,652 to 2,579 s each on 4 vCPUs (AMD EPYC).", "r²SCAN relaxation of the glass in our DFT code, 6 runs (119 atoms): 101 to 241 s each on 16 vCPUs (AMD EPYC, Intel Xeon).", "levels of the glass in our DFT code, once with HSE06 and twice with dielectric-dependent PBE0, 6 runs (119 atoms): 208 to 285 s each on 16 vCPUs (AMD EPYC).", "melt and quench of the insulator on the channel with PET-MAD, 10 runs (277 atoms): 861 to 5,136 s each on 16 vCPUs (AMD EPYC, Intel Xeon).", "r²SCAN relaxation of the stack in our DFT code, 10 runs (277 atoms): 436 to 780 s each on 16 vCPUs (AMD EPYC, Intel Xeon)."]}